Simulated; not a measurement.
{"formula": "Ca2CuZn7", "space_group": "P-4m2", "property": "electric field gradients and quadrupole couplings", "method": {"name": "r²SCAN", "program": "dft", "known_error": "In our tests on 74 crystals, 83 quadrupole couplings of various elements lay typically 10% from the measured ones, and within 25% four times in five, though small ones can be far off."}, "caution": "Some of these results are doubtful; see the notes after them.", "values": {"sites": null}, "structure": {"cell": {"a": 4.088, "c": 10.87}, "sites": [["Ca", "2g", 0, 0.5, 0.2477], ["Cu", "1a", 0, 0, 0], ["Zn", "1b", 0.5, 0.5, 0], ["Zn", "1c", 0.5, 0.5, 0.5], ["Zn", "1d", 0, 0, 0.5], ["Zn", "2g", 0, 0.5, 0.6389], ["Zn", "2g", 0, 0.5, 0.8685]], "relaxed_in": "r²SCAN", "starting_structure": "a calculated one from the Alexandria database"}, "ground_state": {"method": "r²SCAN", "program": "dft", "energy_above_hull_meV_per_atom": 49, "magnetic_order": "none"}, "notes_on_the_results": {"notes": ["The gradients are for atoms at rest. Vzz is the tensor's principal value of largest size, in 10²¹ V/m², and η its asymmetry. C_Q is the size of eQVzz/h, for ⁶³Cu, which has spin 3/2 and Q = −220 mb (Stone, IAEA, INDC(NDS)-0833, 2021). A site's number counts its element's sites in the structure's order. None is given as a value, since a gradient at Cu didn't settle.", "The gradient at Cu didn't settle, since its Vzz of about −0.25 changes by 0.18 on a coarser mesh of k-points.", "Vzz at other sites: Ca +0.91, Zn1 −0.91, Zn2 −2.01, Zn3 −1.89, Zn4 −1.06, Zn5 −1.61.", "At another element's site that isn't called unsure, a coarser mesh of k-points may change the gradient by up to a quarter, or by 0.04 × 10²¹ V/m² where it is small."]}, "run_times": {"this_property": ["r²SCAN single point with electric field gradients (10 atoms, 2,250 k-points): 26 s on 16 vCPUs (AMD EPYC).", "r²SCAN single point with electric field gradients (10 atoms, 968 k-points): 55 s on 4 vCPUs (AMD EPYC).", "Together these used 11 vCPU-minutes."]}}